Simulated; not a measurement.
{"formula": "Cs2Se3S2", "space_group": "C2/m", "property": "orbital make-up of the electronic states", "method": {"name": "r²SCAN+rVV10, with Löwdin's projections of the states", "program": "our DFT code", "known_error": "In our tests on 61 crystals, our DFT code and VASP agreed within 0.05 eV on a centre and 1 point on a share nine times in ten, but another choice of orbitals often changes a share by 10 to 60% of itself, and typically moves a centre by 0.1 eV, or by 0.3 for an early metal's d and 0.7 for a metal's p."}, "notes": ["Our DFT code projects the states on free atoms' orbitals, made orthogonal by Löwdin's method, and our own script averages over energy, so counts and shares are approximate.", "A shell's centre is the mean energy of the middle 80% of its filled states, over all its element's atoms, and its marks are the means around their 10% and 90% points. Its count includes its share of the bonds, so a formally empty shell has one too.", "Energies are from the Fermi level, and states are counted down to −17 eV. A shell may have gaps between its marks, so its centre is a mean and needn't be a level. Weight in a distant band can pull a mark far out, and the centre too.", "Densities of states are of both spins, and are converged to about 5%, except beside narrow peaks and in dips. Those at the Fermi level are averaged over about 0.1 eV, so beside a steep edge they take in its tail.", "The empty d shell of Cs isn't projected on, though those of Ca, Sr and Ba are. So the other atoms' figures take in part of that weight, and can read up to about a fifth higher than they would beside one of those three.", "The rest of the states lies in shells that aren't named, such as most elements' outer s, or in no orbital, as between the atoms. Most metals' empty p shells aren't projected on, so their neighbours' counts and shares take in part of that weight.", "These states are calculated without spin–orbit coupling, which would split Cs 5p and Se 4p."], "caution": "The crystal's structure or ground state is in some doubt; see the notes after the results.", "structure": {"cell": {"a": 17.818, "b": 5.239, "c": 5.296, "beta": 101.37}, "sites": [["Cs", "4i", 0.3843, 0, 0.6668], ["Se", "2a", 0, 0, 0], ["Se", "4i", 0.231, 0, 0.0318], ["S", "4i", 0.1155, 0, 0.7958]], "relaxed_in": "r²SCAN+rVV10", "starting_structure": "a calculated one from the Alexandria database"}, "values": {"filled_shells": {"Cs 5p": {"electrons_per_atom": 6.0, "centre_eV": -8.52, "lower_mark_eV": -8.7, "upper_mark_eV": -8.3}, "Se 4p": {"electrons_per_atom": 4.3, "centre_eV": -3.01, "lower_mark_eV": -7.4, "upper_mark_eV": -0.7}, "S 3p": {"electrons_per_atom": 4.5, "centre_eV": -3.2, "lower_mark_eV": -7.1, "upper_mark_eV": -0.7}}, "states_at_the_fermi_level_per_eV_per_atom": 0.056, "mean_states_per_eV_per_atom_in_ranges_from_the_fermi_level": {"−1.5 to 0 eV": 0.62, "−0.3 to 0 eV": 0.2, "0 to 0.3 eV": 0.077, "0 to 1.5 eV": 0.093}, "shares_at_the_fermi_level_percent": {"Se 4p": 68, "S 3p": 24, "the rest": 7}, "states_at_the_fermi_level_per_eV_per_atom_of_its_element": {"Se 4p": 0.089, "S 3p": 0.048}}, "ground_state": {"method": "r²SCAN+rVV10", "program": "our DFT code", "energy_above_hull_meV_per_atom": 79, "magnetic_order": "none"}, "notes_on_the_results": {"notes": ["Within 1.5 eV of the Fermi level the density of states, per eV and atom and averaged over about 0.1 eV, is highest (1.14) at −1.20 eV. It stays above half of that from −1.38 to −0.73 eV. Within 1.5 eV of the Fermi level it is lowest (0.037) at +0.05 eV.", "The remaining notes are on the crystal's structure and ground state.", "The ground state's bands, in r²SCAN+rVV10, touch or overlap only slightly, and that functional can close a real gap."]}, "run_times": {"this_property": ["Our DFT code, r²SCAN+rVV10 single point with density of states (7 atoms, 7×7×7 k-mesh, 13×13×13 k-mesh for the density of states): 60 s on 16 vCPUs (Intel Xeon)."]}}